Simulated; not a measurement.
{"material": "amorphous SiO₂/largely crystalline HfO₂ with an oxide layer of Sn, at 3.6×10¹⁴ cations/cm²", "family": "thinner and thicker dipole layers between amorphous silica and largely crystalline hafnia", "design": {"dopant": "Sn", "codopant": null, "share": 50, "cations": 4}, "added_cations_1e14_per_cm2": {"Sn": 3.63}, "method": "Learned potentials made this structure. NEP89 quenched the two films, and PET-MAD relaxed them, and then, with every mass set to 25 u, melted the middle of the stack at 5000 K, held it at 3200 K for 4.5 ps, cooled it to 1400 K in 9 ps and then to 100 K, and relaxed it. r²SCAN at 500 eV (PAW, Γ point, dipole correction) then relaxed it for up to 12 steps, towards 0.12 eV/Å. Atoms tagged 0 stayed where the potentials put them, and those tagged 2 moved as one body. The undoped stacks' and crystalline oxides' values were calculated beforehand in the DFT code, with the same PAW files. A threshold shift is the vacuum step of a blank, which is the same stack with a layer of HfO₂, less this stack's. The blank's layer has as many cations as this one. What HSE06 adds to the blank is taken from a blank with eight. No cell was tested for whether bonds still join the silica to the hafnia.", "check_against_measurements": "At this dose the method failed its check. With La, Al and Y, mean shifts from the blank were 0.165 V off, where predicting no shift gives 0.166, though the three came out in the measured order. From the stack with no layer, which wasn't the check's zero, they were 0.05 V off. The measured values were interpolated or scaled from other doses, and the other elements and quantities are unchecked at this one. No measured shift was compared for Sn.", "limits": "There is no silicon channel, gate metal or fixed charge, and the layer was put at the interface by hand. The potentials have no explicit long-range electrostatics. PET-MAD's energies favour large dipoles more than r²SCAN's do, so it probably exaggerates differences between layers. The slab's free faces can set its gap. The melt's height is fixed by an assumed volume for each oxide, which the added thickness mostly repeats.", "note": "This is one small glass. Its step scatters from glass to glass by 0.6 to 1.2 V, depending on the layer, so only the mean of many is a prediction. A state's shares are as the DFT code divides it among the atoms, and another division would give other shares.", "zero_of_the_shifts": "The blank only adds HfO₂ to HfO₂, which should shift nothing, yet its vacuum step lies 0.21 ± 0.05 V from that of the stack with no layer, for an unknown cause. So the zero of these shifts is unsure by about that much, and those from the blank were mostly more negative than the measured ones. This layer's mean shift is negative from the blank and positive from the stack with no layer, so the calculation doesn't show which way it moves a threshold.", "threshold_shift_of_all_cells_V": {"mean": -0.082, "standard_error": 0.066, "cells": 118, "mean_from_the_stack_with_no_layer": 0.111}, "r2SCAN": {"vacuum_step_hafnia_less_silica_eV": -1.061, "slab_gap_eV": 2.315, "highest_filled_state_shares": {"Si": 0.0, "O": 0.95, "Hf": 0.05, "Sn": 0.0}, "lowest_empty_state_shares": {"Si": 0.02, "O": 0.55, "Hf": 0.04, "Sn": 0.38}, "threshold_shift_V": -0.285, "largest_force_left_eV_per_angstrom": 0.076, "dopants": {"Sn": {"effective_coordination_number": 4.42, "oxygen_bond_angstrom": 2.01, "share_of_its_oxygens_on_Si": 0.47, "share_of_its_oxygens_on_Hf": 0.53}}, "Si_O_Si_bridges": 44, "oxygens_on_one_Si": 8, "O_O_bonds": 0}, "structure_from_the_learned_potentials": {"cell_angstrom": [10.5, 10.5, 28.0], "elements": "Si O Si O O Si Si O Si O O O O Si O Si O O O O Si O Si O O Si Si Si O O O O Si O O Si O O O Si O O O Si O Si O O O O O O O Si Si O O O O O O O Si Si Si O Si O O Si O O Hf Hf Hf Hf Hf O O O Hf Hf O Hf Hf O O O O O O Hf O O O O O O Hf Hf O Hf O O O O O O Hf O O O Hf O Hf O Hf Hf O O O O O Hf O Hf O O O O O Hf Hf O Hf Hf O O O O O O O O O O O Sn Sn O O O O Sn O Sn", "tags": "111100101001000000000101111000010101001010100010101100110001111111110011222122222111221121121212111112121112121222121121221212121221122121112122111111111111", "positions_angstrom": [[7.181, 4.773, 9.133], [5.054, 2.448, 11.874], [2.136, 5.737, 14.199], [1.512, 4.354, 14.743], [0.617, 8.298, 5.78], [5.634, 7.336, 8.46], [5.439, 4.013, 11.496], [6.863, 6.361, 8.91], [1.045, 1.971, 11.092], [8.092, 10.269, 7.856], [0.619, 5.64, 5.915], [5.018, 8.168, 9.722], [3.835, 1.949, 5.289], [0.667, 4.243, 6.745], [4.625, 6.351, 7.634], [8.202, 0.136, 6.261], [4.425, 3.103, 7.531], [7.179, 9.641, 5.45], [0.771, 4.534, 8.344], [8.822, 2.155, 8.49], [4.677, 1.736, 8.369], [5.954, 4.08, 9.944], [8.435, 2.931, 7.123], [2.592, 9.259, 9.599], [6.518, 4.533, 12.548], [3.053, 6.147, 11.469], [3.92, 1.465, 11.248], [1.352, 7.004, 6.376], [7.817, 1.752, 6.138], [5.42, 7.312, 5.288], [9.778, 3.491, 6.423], [0.186, 9.423, 10.59], [3.579, 0.453, 5.932], [8.024, 2.025, 12.59], [2.006, 3.444, 6.313], [3.837, 8.898, 10.58], [9.753, 10.49, 5.781], [1.272, 7.04, 8.009], [3.45, 7.729, 11.649], [5.799, 8.831, 5.854], [4.16, 10.34, 11.318], [2.869, 7.014, 5.827], [7.21, 2.542, 17.248], [7.788, 0.97, 8.904], [6.238, 1.427, 8.693], [0.658, 9.84, 6.277], [8.49, 4.503, 10.042], [2.009, 0.063, 5.723], [0.023, 5.994, 10.332], [0.725, 9.852, 7.886], [7.868, 0.52, 10.45], [2.494, 1.984, 11.836], [3.978, 0.544, 7.51], [3.627, 3.347, 6.135], [10.392, 9.979, 12.093], [1.198, 1.126, 9.708], [5.976, 8.555, 7.447], [4.214, 4.76, 5.536], [7.401, 4.099, 7.646], [4.218, 5.057, 11.65], [8.958, 8.454, 15.402], [3.842, 1.879, 9.704], [9.809, 4.665, 10.971], [1.145, 5.897, 9.162], [7.7, 0.555, 12.067], [1.92, 5.858, 12.591], [1.18, 10.023, 9.416], [0.352, 3.397, 10.859], [4.566, 9.791, 5.371], [4.319, 6.324, 6.031], [0.144, 1.081, 12.113], [2.545, 5.901, 9.951], [6.97, 4.368, 21.18], [9.558, 2.615, 22.279], [4.307, 9.618, 22.272], [2.963, 4.158, 17.646], [9.56, 9.615, 22.276], [8.411, 0.869, 22.704], [5.561, 6.116, 20.696], [2.84, 6.117, 20.891], [1.724, 4.368, 21.183], [5.438, 6.071, 18.519], [6.687, 9.49, 16.843], [8.087, 0.706, 17.081], [9.557, 6.114, 22.278], [5.601, 4.371, 22.655], [9.682, 4.95, 17.587], [1.599, 4.42, 19.127], [0.351, 7.87, 22.645], [2.184, 6.049, 17.32], [3.82, 9.909, 17.443], [1.724, 7.869, 21.175], [6.344, 0.84, 18.931], [8.41, 4.368, 22.707], [0.745, 9.194, 13.207], [0.35, 4.364, 22.653], [9.919, 7.666, 17.85], [6.448, 10.315, 12.783], [2.958, 7.956, 17.486], [2.325, 0.906, 17.129], [9.191, 3.264, 15.236], [6.973, 7.863, 21.177], [6.358, 7.655, 14.445], [2.837, 2.62, 20.895], [6.764, 7.824, 18.996], [7.938, 0.521, 15.144], [4.217, 7.809, 19.037], [0.312, 2.61, 20.697], [5.59, 2.807, 18.58], [8.091, 6.114, 20.885], [7.081, 6.24, 17.016], [5.558, 2.626, 20.695], [6.974, 0.868, 21.177], [2.837, 9.619, 20.883], [0.122, 9.64, 18.528], [5.6, 0.87, 22.644], [8.048, 7.996, 17.34], [5.464, 9.483, 18.561], [8.411, 7.861, 22.704], [1.533, 2.836, 17.064], [8.086, 2.62, 20.89], [3.16, 7.872, 22.702], [1.594, 0.53, 18.939], [4.308, 2.62, 22.281], [1.53, 7.957, 19.042], [1.721, 0.868, 21.177], [3.913, 2.179, 17.638], [3.16, 0.866, 22.702], [8.612, 9.706, 18.425], [0.309, 9.619, 20.691], [5.601, 7.868, 22.648], [7.969, 4.371, 16.904], [5.509, 6.038, 15.26], [3.16, 4.371, 22.712], [4.309, 6.119, 22.281], [0.518, 6.022, 18.575], [5.56, 9.614, 20.688], [4.682, 7.187, 16.735], [7.141, 4.691, 15.05], [10.075, 0.752, 17.181], [0.316, 6.113, 20.698], [1.381, 9.279, 16.709], [0.351, 0.863, 22.651], [8.083, 9.615, 20.895], [1.486, 7.037, 14.969], [8.822, 9.868, 12.552], [4.263, 4.422, 19.165], [7.254, 9.364, 14.352], [0.582, 2.723, 15.33], [4.978, 4.645, 16.876], [3.739, 5.737, 14.476], [9.433, 4.785, 12.54], [1.594, 1.048, 15.179], [8.057, 3.753, 13.509], [6.877, 4.467, 18.93], [0.415, 8.668, 15.042]]}, "structure_after_r2SCAN": {"cell_angstrom": [10.5, 10.5, 28.0], "elements": "Si O Si O O Si Si O Si O O O O Si O Si O O O O Si O Si O O Si Si Si O O O O Si O O Si O O O Si O O O Si O Si O O O O O O O Si Si O O O O O O O Si Si Si O Si O O Si O O Hf Hf Hf Hf Hf O O O Hf Hf O Hf Hf O O O O O O Hf O O O O O O Hf Hf O Hf O O O O O O Hf O O O Hf O Hf O Hf Hf O O O O O Hf O Hf O O O O O Hf Hf O Hf Hf O O O O O O O O O O O Sn Sn O O O O Sn O Sn", "tags": "111100101001000000000101111000010101001010100010101100110001111111110011222122222111221121121212111112121112121222121121221212121221122121112122111111111111", "positions_angstrom": [[7.226, 4.782, 9.131], [5.068, 2.469, 11.904], [2.386, 5.713, 14.187], [1.714, 4.311, 14.7], [0.617, 8.298, 5.78], [5.634, 7.336, 8.46], [5.519, 4.018, 11.539], [6.863, 6.361, 8.91], [1.082, 1.946, 11.082], [8.092, 10.269, 7.856], [0.619, 5.64, 5.915], [5.047, 8.176, 9.724], [3.835, 1.949, 5.289], [0.667, 4.243, 6.745], [4.625, 6.351, 7.634], [8.202, 0.136, 6.261], [4.425, 3.103, 7.531], [7.179, 9.641, 5.45], [0.771, 4.534, 8.344], [8.822, 2.155, 8.49], [4.677, 1.736, 8.369], [6.085, 4.036, 10.007], [8.435, 2.931, 7.123], [2.64, 9.284, 9.599], [6.563, 4.472, 12.671], [3.136, 6.16, 11.439], [3.956, 1.481, 11.257], [1.352, 7.004, 6.376], [7.817, 1.752, 6.138], [5.42, 7.312, 5.288], [9.778, 3.491, 6.423], [0.177, 9.407, 10.476], [3.579, 0.453, 5.932], [8.071, 1.931, 12.473], [2.006, 3.444, 6.313], [3.879, 8.919, 10.583], [9.753, 10.49, 5.781], [1.272, 7.04, 8.009], [3.486, 7.749, 11.639], [5.799, 8.831, 5.854], [4.223, 10.359, 11.323], [2.869, 7.014, 5.827], [7.563, 2.273, 17.136], [7.788, 0.97, 8.904], [6.238, 1.427, 8.693], [0.658, 9.84, 6.277], [8.581, 4.544, 9.972], [2.009, 0.063, 5.723], [0.107, 6.0, 10.353], [0.725, 9.852, 7.886], [7.846, 0.421, 10.424], [2.522, 1.983, 11.855], [3.978, 0.544, 7.51], [3.627, 3.347, 6.135], [10.461, 9.899, 12.002], [1.252, 1.126, 9.695], [5.976, 8.555, 7.447], [4.214, 4.76, 5.536], [7.401, 4.099, 7.646], [4.358, 5.128, 11.573], [9.414, 8.382, 15.33], [3.863, 1.897, 9.716], [9.872, 4.667, 10.938], [1.193, 5.892, 9.155], [7.74, 0.427, 12.05], [2.058, 5.816, 12.59], [1.223, 10.028, 9.386], [0.384, 3.368, 10.859], [4.566, 9.791, 5.371], [4.319, 6.324, 6.031], [0.21, 1.01, 12.094], [2.604, 5.9, 9.927], [7.368, 4.058, 21.034], [9.955, 2.305, 22.133], [4.705, 9.307, 22.126], [3.363, 3.883, 17.493], [9.957, 9.304, 22.13], [8.808, 0.558, 22.558], [5.959, 5.806, 20.55], [3.237, 5.807, 20.745], [2.121, 4.058, 21.037], [5.808, 5.814, 18.368], [7.062, 9.233, 16.662], [8.46, 0.455, 17.025], [9.954, 5.803, 22.132], [5.999, 4.06, 22.509], [10.086, 4.64, 17.453], [1.985, 4.094, 18.954], [0.749, 7.56, 22.499], [2.559, 5.764, 17.163], [4.192, 9.64, 17.299], [2.122, 7.558, 21.029], [6.752, 0.521, 18.786], [8.807, 4.058, 22.561], [0.885, 9.036, 12.98], [0.748, 4.053, 22.507], [10.265, 7.358, 17.802], [6.563, 10.201, 12.895], [3.304, 7.68, 17.297], [2.663, 0.604, 17.062], [9.525, 3.048, 15.047], [7.37, 7.552, 21.031], [6.836, 7.417, 14.372], [3.234, 2.31, 20.749], [7.14, 7.542, 18.835], [8.337, 0.368, 15.076], [4.57, 7.505, 18.872], [0.71, 2.3, 20.551], [5.96, 2.49, 18.466], [8.489, 5.804, 20.739], [7.465, 5.967, 16.901], [5.956, 2.316, 20.55], [7.372, 0.558, 21.031], [3.234, 9.308, 20.738], [0.464, 9.338, 18.449], [5.998, 0.559, 22.498], [8.451, 7.716, 17.149], [5.832, 9.163, 18.403], [8.808, 7.55, 22.558], [2.017, 2.536, 16.708], [8.484, 2.309, 20.744], [3.558, 7.561, 22.556], [1.994, 0.274, 18.846], [4.705, 2.309, 22.135], [1.924, 7.659, 18.895], [2.119, 0.557, 21.031], [4.276, 1.884, 17.553], [3.558, 0.556, 22.557], [8.964, 9.383, 18.281], [0.707, 9.309, 20.545], [5.999, 7.558, 22.502], [8.338, 4.107, 16.845], [5.832, 5.821, 15.091], [3.558, 4.061, 22.566], [4.706, 5.808, 22.135], [0.915, 5.726, 18.43], [5.957, 9.303, 20.542], [5.093, 7.0, 16.581], [7.411, 4.398, 15.04], [10.435, 0.533, 17.218], [0.714, 5.803, 20.552], [1.747, 9.102, 16.696], [0.748, 0.552, 22.505], [8.481, 9.305, 20.749], [1.901, 7.119, 14.943], [8.908, 9.764, 12.485], [4.668, 4.122, 19.009], [7.58, 9.209, 14.355], [0.907, 2.519, 15.094], [5.265, 4.47, 16.7], [4.004, 5.637, 14.368], [9.463, 4.779, 12.489], [1.607, 0.593, 15.046], [8.221, 3.6, 13.439], [7.253, 4.177, 18.781], [0.84, 8.864, 14.908]]}, "run_times": ["melt and quench of 2 cells with the learned potential PET-MAD, 64 runs (156 atoms): 2,024 to 5,084 s each on 4 vCPUs (AMD EPYC, Intel Xeon).", "r²SCAN relaxation, 128 runs (156 atoms): 91 to 918 s each on 16 vCPUs (AMD EPYC, Intel Xeon).", "HSE06 single point, 4 runs (156 atoms): 401 to 711 s each on 16 vCPUs (AMD EPYC, Intel Xeon)."]}